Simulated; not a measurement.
{"formula": "YRuSi2", "space_group": "Pnma", "property": "relaxed structure and formation energy", "method": {"name": "r²SCAN", "program": "dft", "known_error": "On alloys and other crystals with few anions or none in our tests, it missed measured formation enthalpies by 0.05 eV per atom and volumes by 1.5% on average. Its competing phases and elements may have used any of our builds. Put on one zero, their energies agreed within 0.13 meV per atom in nine of ten, but about one magnetic run in fifty ended in another state."}, "notes": ["A learned potential took the relaxation's first steps, and DFT finished it. No distortion of lower symmetry was looked for, except any that an order of spins or orbitals brings, so the crystal may be unstable against one.", "The hull is built from a list of measured and predicted phases of these elements, in the same method. Most of those were relaxed by a learned potential and then loosely by DFT, which in a few left the potential's cell as it was.", "In our tests the cohesive energies of 22 transition metals missed by 0.4 eV per atom on average, and a compound carries its elements' errors in proportion.", "The states at the Fermi level are averaged over about 0.1 eV.", "A label such as Si1 counts that element's sites, in the structure's order.", "The formation energy is relative to hcp Y (ferromagnetic in r²SCAN, unlike the real metal; the moments lower that metal by about 40 meV per Y atom), hcp Ru and diamond Si."], "values": {"formation_energy_eV_per_atom": -0.868, "energy_above_hull_meV_per_atom": 31, "cohesive_energy_eV_per_atom": 5.81, "band_gap_eV": 0.0, "states_at_fermi_level_per_eV_per_atom": 0.42, "unenhanced_sommerfeld_coefficient_mJ_per_K2_per_mol_of_atoms": 0.99, "density_g_per_cm3": 5.89, "volume_Å3_per_atom": 17.35, "magnetic_order": "none", "dimensions_of_bonding": 3, "is_polar": false, "nearest_neighbours_Å": {"Ru–Si": 2.35, "Y–Si": 2.96}, "neighbours": {"Y": "9 Si at 2.96 to 3.23 Å and 5 Ru (2 at 3.24, 1 at 3.34 and 2 at 3.43 Å) [1 more Si at 3.85 Å]", "Ru": "5 Si at 2.35 to 2.45 Å, 2 Ru at 2.99 Å and 5 Y (2 at 3.24, 1 at 3.34 and 2 at 3.43 Å)", "Si1": "2 Ru at 2.35 and 2.45 Å, 2 Si at 2.51 Å and 5 Y (2 at 2.96, 1 at 3.07 and 2 at 3.09 Å)", "Si2": "3 Ru (1 at 2.36 and 2 at 2.39 Å), 2 Si at 2.51 Å and 4 Y (1 at 3.01, 2 at 3.02 and 1 at 3.23 Å) [1 more Y at 3.85 Å]"}, "shortest_distances_of_other_pairs_Å": {"Y–Y": 3.81}, "lowest_mixture_of_other_formulas": [{"formula": "Y2Ru3Si5", "space_group": "P4/mnc", "share_of_atoms": 0.833, "formation_energy_eV_per_atom": -0.897, "structure_is_by_analogy": true}, {"formula": "YSi", "space_group": "Cmcm", "share_of_atoms": 0.167, "formation_energy_eV_per_atom": -0.9, "structure_is_from": "the Materials Project"}], "energy_above_that_mixture_meV_per_atom": 29}, "structure": {"cell": {"a": 7.013, "b": 3.978, "c": 9.952}, "sites": [["Y", "4c", 0.1491, 0.25, 0.1246], ["Ru", "4c", 0.4869, 0.25, 0.8883], ["Si", "4c", 0.1525, 0.25, 0.8166], ["Si", "4c", 0.194, 0.25, 0.425]], "relaxed_in": "r²SCAN", "before_relaxation": {"source": "a calculated one from the Alexandria database", "space_group": "Pnma", "cell": {"a": 7.025, "b": 3.997, "c": 9.983}, "sites": [["Y", "4c", 0.15, 0.25, 0.1258], ["Ru", "4c", 0.4857, 0.25, 0.8886], ["Si", "4c", 0.1504, 0.25, 0.8168], ["Si", "4c", 0.1972, 0.25, 0.4257]]}}, "notes_on_the_results": {"notes": ["The crystal lies 31 meV per atom above another structure of this formula, one built by analogy with a form of CeRuSi₂, in space group P2_1/m. That structure has a formation energy of −0.899 eV per atom and 17.6 Å³ per atom, and is listed with 8 atoms in its primitive cell. On its own mesh of k-points, that structure's gap is zero in r²SCAN.", "No lower state came from starting with parallel or opposed spins."]}, "run_times": {"relaxation_and_ground_state": ["The learned potential PET-MAD, first guess at the structure, which DFT may not use (16 atoms): 13 s on 4 vCPUs (AMD EPYC).", "r²SCAN single point, 3 runs (16 atoms): from 12 s (120 k-points, light settings) to 18 s (36 k-points, spin-polarised) on 4 vCPUs (Intel Xeon), summing to 46 s.", "r²SCAN single point, 9 runs: from 9 s (16 atoms, 120 k-points, spin-polarised, light settings) to 40 s (32 atoms, 72 k-points, spin-polarised, light settings) on 16 vCPUs (Intel Xeon), summing to 3.0 min.", "r²SCAN relaxation (16 atoms, 144 k-points, 8 steps): 16 s on 16 vCPUs (Intel Xeon).", "r²SCAN single point with band energies (16 atoms, 168 k-points, bands at 174 k-points): 28 s on 16 vCPUs (Intel Xeon).", "Together these used 64 vCPU-minutes."]}}